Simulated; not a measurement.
{"material": "amorphous Ti₃₀Si₂₆Ta₂₅Nb₁₉ oxide", "family": "optical oxide films and glasses", "design": {"base": "Ti", "second": "Ta", "second_percent": 25, "third": "Si", "third_percent": 26, "fourth": "Nb", "fourth_percent": 19}, "nominal_atomic_percent": {"Nb": 5.9, "O": 68.94, "Si": 8.07, "Ta": 7.76, "Ti": 9.32}, "method": "One cell of this glass, which learned potentials quenched from the melt and DFT then relaxed. One cell's values scatter about the glass's. Springs kept the hot anions from pairing. So fast a quench leaves more disorder than a real glass has, and the composition may really crystallise or unmix. VASP then calculated the cells in r²SCAN+rVV10 at one k-point, without spin. A cell counts as relaxed if no force is over 0.15 eV/Å. A learned potential proposes how the ions follow a strain or a field, and directions in which it slides are pinned. That can leave one cell's modulus a fifth too high. The moduli are Voigt's averages, an upper bound. Neighbours are counted within 1.32 times the cation's usual distance to its three nearest anions, and their means are over the cations. The mean bond length averages each kind of bond's median. The formation energy is from the elements' crystals and molecules, whose runs had their own cutoff and k-meshes, with no correction. The electrons' responses are plain r²SCAN's. The spectrum is of independent electrons on a finer mesh, with the empty bands raised by HSE06's shift. Tauc's line is fitted where α is 30,000 to 200,000 per cm, and no gap is given where it ends well below the cells' lowest transitions. The index is at 633 nm, from ε∞ in a finite field, with that spectrum's dispersion.", "check_against_measurements": {"summary": "Against measurements on dense films and bulk glasses of oxides and oxynitrides, this method's mean error, and its root-mean-square error in a change, were: density 1% low and 5% (45 cases); Young's modulus 18% low and 21% (29 cases); index 1% high and 3% (34 cases); dielectric constant κ 3% low and 37% (76 cases); Tauc gap 13% low and 23% (31 cases, and 1 with no value). Over amorphous materials of all sorts, they were 1% high and 2% for 50 bond lengths, and 1% high and 13% for 53 coordination numbers. No formation energy or thermal conductivity was compared.", "properties": {"density": {"bar": "met", "least_change_taken_as_resolved": "12%"}, "Young's modulus": {"bar": "missed, with an error in a change of 21% (23% among films), against a bar of 11% and 64% for predicting no change", "least_change_taken_as_resolved": "26%"}, "refractive index": {"bar": "missed, with an error in a change of 4.1% among films, against a bar of 3.5% and 19% for predicting no change", "least_change_taken_as_resolved": "7%"}, "dielectric constant κ": {"bar": "missed, with an error in a change of 37% (45% among films), against a bar of 15% and 90% for predicting no change", "least_change_taken_as_resolved": "57%"}, "Tauc gap": {"bar": "missed, with an error in a change of 23%, against a bar of 9% and 39% for predicting no change", "least_change_taken_as_resolved": "26%"}, "mean bond length": {"bar": "missed, with an error in a change of 2.7% among films, against a bar of 2% and 22% for predicting no change", "least_change_taken_as_resolved": "4%"}, "mean coordination number": {"bar": "missed, with an error in a change of 13% (15% among films), against a bar of 10% and 69% for predicting no change", "least_change_taken_as_resolved": "17%"}}}, "atoms_in_the_cell": {"Nb": 6, "O": 69, "Si": 8, "Ta": 8, "Ti": 9}, "density_g_per_cm3": 4.352, "youngs_modulus_gpa": 82.592, "mean_coordination": 4.903, "mean_bond_length_angstrom": 1.845, "formation_energy_ev_per_atom": -3.033, "static_dielectric_constant": 13.674, "refractive_index": 1.977, "tauc_gap_ev": 4.439, "bulk_modulus_gpa": 56.38, "shear_modulus_gpa": 32.883, "electronic_dielectric_constant": 3.744, "hse06_gap_between_levels_at_gamma_ev": 4.632, "failures": [], "structure_from_the_learned_potential": {"cubic_cell_side_angstrom": 11.301, "positions_angstrom": {"Nb": [[0.376, 10.68, 3.584], [3.171, 1.04, 5.364], [5.422, 10.046, 5.997], [11.011, 3.439, 0.023], [0.395, 9.104, 7.857], [1.156, 2.961, 3.577]], "O": [[8.054, 1.885, 8.464], [6.555, 8.498, 5.958], [8.523, 6.889, 5.635], [1.142, 10.503, 10.755], [6.956, 11.116, 5.781], [4.195, 4.885, 1.75], [8.003, 10.316, 8.6], [7.389, 11.284, 3.189], [1.02, 8.744, 3.46], [9.837, 3.742, 9.98], [0.124, 10.797, 1.783], [1.836, 5.892, 1.162], [9.922, 10.29, 4.197], [10.243, 8.088, 7.272], [11.158, 10.832, 8.202], [10.536, 2.039, 8.129], [9.262, 5.807, 8.104], [3.467, 9.476, 9.895], [5.556, 7.181, 1.414], [6.301, 9.194, 10.418], [0.314, 1.23, 3.861], [1.824, 5.457, 7.958], [2.129, 8.479, 0.676], [2.204, 6.907, 5.532], [5.724, 3.076, 10.726], [2.376, 0.286, 8.746], [4.164, 8.909, 5.109], [10.167, 4.637, 1.236], [7.41, 4.384, 8.916], [3.567, 4.798, 10.048], [8.353, 4.617, 4.02], [8.763, 6.622, 2.255], [1.172, 8.338, 9.399], [4.805, 0.06, 4.389], [2.121, 10.642, 4.517], [9.341, 0.167, 6.492], [5.413, 9.877, 1.86], [6.692, 3.155, 5.374], [1.401, 3.445, 1.77], [5.545, 9.754, 8.044], [2.815, 1.901, 3.736], [6.231, 6.912, 3.954], [2.163, 2.996, 8.469], [1.71, 4.107, 5.004], [9.018, 3.69, 6.463], [8.779, 1.985, 4.451], [7.458, 7.787, 8.505], [4.805, 4.287, 7.79], [0.617, 1.799, 10.341], [10.723, 3.662, 3.724], [4.738, 0.745, 10.126], [1.582, 9.145, 6.519], [0.092, 6.295, 3.244], [8.836, 6.804, 10.872], [1.225, 4.408, 10.483], [8.165, 8.816, 1.118], [6.263, 5.776, 6.286], [4.131, 2.556, 5.946], [3.115, 7.361, 3.104], [5.371, 1.335, 1.41], [4.465, 5.006, 4.407], [10.89, 5.857, 6.052], [4.056, 11.17, 6.852], [10.78, 7.844, 1.077], [10.451, 1.94, 1.05], [6.125, 6.136, 10.109], [3.344, 2.574, 0.29], [9.658, 0.055, 10.314], [1.639, 1.321, 6.417]], "Si": [[6.895, 7.0, 5.441], [9.173, 7.548, 0.994], [8.278, 3.405, 5.066], [4.766, 1.872, 0.005], [6.848, 9.234, 8.903], [2.025, 9.179, 10.55], [2.203, 4.454, 9.159], [9.658, 6.627, 6.759]], "Ta": [[9.882, 5.244, 2.983], [8.518, 0.176, 4.756], [1.161, 7.4, 1.947], [5.559, 4.491, 9.507], [11.121, 0.404, 0.052], [5.208, 4.161, 5.886], [4.686, 6.353, 2.91], [9.26, 0.419, 8.351]], "Ti": [[1.15, 1.537, 8.215], [4.002, 10.913, 8.905], [1.357, 5.499, 6.145], [6.353, 8.71, 0.858], [2.438, 8.592, 4.8], [2.828, 4.319, 0.708], [9.036, 3.41, 8.264], [5.662, 0.113, 2.723], [7.926, 6.289, 9.405]]}}, "structure_relaxed_by_dft": {"cubic_cell_side_angstrom": 11.283, "positions_angstrom": {"Nb": [[0.366, 10.653, 3.585], [3.165, 1.028, 5.369], [5.438, 10.025, 5.977], [10.968, 3.443, 0.045], [0.398, 9.087, 7.842], [1.135, 2.944, 3.592]], "O": [[8.036, 1.913, 8.45], [6.6, 8.5, 5.917], [8.534, 6.843, 5.603], [1.154, 10.512, 10.731], [6.957, 11.115, 5.768], [4.202, 4.839, 1.763], [8.0, 10.301, 8.534], [7.372, 11.211, 3.162], [1.028, 8.724, 3.47], [9.77, 3.751, 10.007], [0.124, 10.771, 1.782], [1.862, 5.89, 1.154], [9.912, 10.22, 4.218], [10.255, 8.044, 7.246], [11.123, 10.823, 8.17], [10.523, 2.086, 8.123], [9.273, 5.754, 8.078], [3.479, 9.452, 9.873], [5.551, 7.155, 1.382], [6.323, 9.194, 10.389], [0.275, 1.217, 3.863], [1.795, 5.469, 7.967], [2.138, 8.485, 0.685], [2.212, 6.891, 5.527], [5.713, 3.082, 10.705], [2.368, 0.275, 8.719], [4.182, 8.882, 5.09], [10.171, 4.637, 1.29], [7.375, 4.396, 8.872], [3.55, 4.8, 10.056], [8.294, 4.603, 3.989], [8.773, 6.635, 2.288], [1.166, 8.339, 9.39], [4.803, 0.054, 4.389], [2.119, 10.62, 4.51], [9.335, 0.266, 6.453], [5.363, 9.842, 1.86], [6.647, 3.149, 5.373], [1.388, 3.444, 1.787], [5.536, 9.703, 8.008], [2.78, 1.874, 3.725], [6.236, 6.903, 3.927], [2.155, 2.998, 8.466], [1.738, 4.074, 5.022], [8.989, 3.66, 6.425], [8.713, 1.98, 4.368], [7.478, 7.764, 8.475], [4.761, 4.307, 7.789], [0.605, 1.813, 10.337], [10.702, 3.673, 3.805], [4.743, 0.742, 10.092], [1.61, 9.137, 6.523], [0.136, 6.285, 3.243], [8.823, 6.782, 10.872], [1.202, 4.399, 10.482], [8.143, 8.809, 1.129], [6.256, 5.78, 6.278], [4.107, 2.55, 5.927], [3.124, 7.355, 3.092], [5.373, 1.326, 1.399], [4.433, 5.036, 4.415], [10.887, 5.807, 6.004], [4.046, 11.14, 6.84], [10.767, 7.85, 1.075], [10.427, 1.931, 1.082], [6.132, 6.153, 10.103], [3.324, 2.549, 0.281], [9.626, 0.085, 10.286], [1.615, 1.319, 6.413]], "Si": [[6.905, 6.987, 5.415], [9.161, 7.544, 1.007], [8.231, 3.385, 5.033], [4.761, 1.868, 11.28], [6.853, 9.212, 8.868], [2.03, 9.179, 10.535], [2.187, 4.456, 9.162], [9.667, 6.583, 6.733]], "Ta": [[9.871, 5.25, 3.032], [8.515, 0.167, 4.724], [1.167, 7.395, 1.95], [5.534, 4.51, 9.5], [11.092, 0.411, 0.058], [5.181, 4.179, 5.892], [4.685, 6.335, 2.897], [9.239, 0.446, 8.33]], "Ti": [[1.14, 1.533, 8.208], [4.002, 10.888, 8.881], [1.381, 5.476, 6.138], [6.335, 8.696, 0.852], [2.447, 8.586, 4.799], [2.816, 4.295, 0.733], [9.031, 3.431, 8.238], [5.648, 0.097, 2.712], [7.922, 6.271, 9.395]]}}, "run_times": ["melt and quench on the learned potential PET-MAD-S 1.6 (with VASP's single points, to correct its pressure), 6 runs (100 to 103 atoms): 4,475 to 7,613 s each on 4 vCPUs (AMD EPYC, Intel Xeon).", "r²SCAN+rVV10 relaxation in VASP, 6 runs (100 to 103 atoms): 353 to 2,531 s each on 16 vCPUs (AMD EPYC, Intel Xeon).", "r²SCAN response to a field in VASP, 4 runs (100 to 103 atoms): 2,067 to 3,772 s each on 16 vCPUs (AMD EPYC).", "r²SCAN+rVV10 force constants in VASP, 4 runs (100 to 103 atoms): 532 to 883 s each on 16 vCPUs (AMD EPYC).", "r²SCAN+rVV10 elastic constants in VASP, 6 runs (100 to 103 atoms): 902 to 4,324 s each on 16 vCPUs (AMD EPYC, Intel Xeon).", "HSE06 levels in VASP, 4 runs (100 to 103 atoms): 202 to 349 s each on 16 vCPUs (AMD EPYC, Intel Xeon).", "r²SCAN optical spectrum in VASP, 4 runs (100 to 103 atoms): 577 to 1,086 s each on 16 vCPUs (AMD EPYC).", "r²SCAN response to a field in VASP (again, by damped steps, as the Born charges had missed their sum rule) (100 atoms): 3,472 s on 16 vCPUs (Intel Xeon)."]}